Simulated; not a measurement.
{"material": "amorphous SiO₂/largely crystalline HfO₂ with an oxide layer of 75% Ac and 25% Ga", "family": "dipole layers between amorphous silica and largely crystalline hafnia", "design": {"dopant": "Ac", "codopant": "Ga", "share": 25}, "added_cations_1e14_per_cm2": {"Ac": 5.44, "Ga": 1.81}, "method": "Learned potentials made this structure. NEP89 quenched the two films, and PET-MAD relaxed them, and then, with every mass set to 25 u, melted the middle of the stack at 5000 K, held it at 3200 K for 4.5 ps, cooled it to 1400 K in 9 ps and then to 100 K, and relaxed it. r²SCAN at 500 eV (PAW, Γ point, dipole correction) then relaxed it for up to 12 steps, towards 0.12 eV/Å. Atoms tagged 0 stayed where the potentials put them, and those tagged 2 moved as one body. The undoped stacks' and crystalline oxides' values were calculated beforehand in the DFT code, with the same PAW files. A threshold shift is the vacuum step of a blank, which is the same stack with a layer of HfO₂, less this stack's.", "check_against_measurements": "This method missed its check: for six elements, differences between mean shifts were 0.32 V off, where 0.25 was allowed and predicting no change gives 0.44. That supports a large change's direction, and not its size. The other quantities are unchecked. No measured shift was compared for Ac. No measured shift was compared for Ga.", "limits": "There is no silicon channel, gate metal or fixed charge, and the layer was put at the interface by hand. The potentials have no explicit long-range electrostatics. PET-MAD's energies favour large dipoles more than r²SCAN's do, so it probably exaggerates differences between layers. The slab's free faces can set its gap. The melt's height is fixed by an assumed volume for each oxide, which the added thickness mostly repeats.", "note": "This is one small glass. Its step scatters from glass to glass by 0.6 to 1.2 V, depending on the layer, so only the mean of many is a prediction. A state's shares are as the DFT code divides it among the atoms, and another division would give other shares.", "zero_of_the_shifts": "The blank only adds HfO₂ to HfO₂, which should shift nothing, yet its vacuum step lies 0.26 ± 0.05 V from that of the stack with no layer, for an unknown cause. So the zero of these shifts is unsure by about that much, and those from the blank were mostly more negative than the measured ones.", "threshold_shift_of_all_cells_V": {"mean": -0.491, "standard_error": 0.072, "cells": 126, "mean_from_the_stack_with_no_layer": -0.238}, "r2SCAN": {"vacuum_step_hafnia_less_silica_eV": -1.739, "slab_gap_eV": 4.159, "highest_filled_state_shares": {"O": 0.94, "Si": 0.04, "Hf": 0.0, "Ac": 0.02, "Ga": 0.0}, "lowest_empty_state_shares": {"O": 0.43, "Si": 0.0, "Hf": 0.54, "Ac": 0.02, "Ga": 0.0}, "threshold_shift_V": 0.277, "largest_force_left_eV_per_angstrom": 0.717, "dopants": {"Ac": {"effective_coordination_number": 6.06, "oxygen_bond_angstrom": 2.562, "share_of_its_oxygens_on_Si": 0.44, "share_of_its_oxygens_on_Hf": 0.63}, "Ga": {"effective_coordination_number": 4.34, "oxygen_bond_angstrom": 1.891, "share_of_its_oxygens_on_Si": 0.29, "share_of_its_oxygens_on_Hf": 0.86}}, "Si_O_Si_bridges": 40, "oxygens_on_one_Si": 16, "O_O_bonds": 0}, "structure_from_the_learned_potentials": {"cell_angstrom": [10.5, 10.5, 30.0], "elements": "O Si O O O O O O O O O O O Si Si Si O O Si Si O O O O Si Si O Si Si O Si O Si O O O O Si O Si Si O O O Si O O O O O Si O O O O O O O Si O Si O Si O O Si Si Si Si O O O Hf O O Hf Hf O O O O O O O O O O O O Hf O O O Hf O Hf O O O O O O Hf O Hf O O Hf Hf Hf O O Hf O O O Hf Hf O O O O Hf O Hf Hf O Hf O Hf O Hf O O Hf Hf O O O Hf O O O Hf O Ac O O O O Ac O O Ga Ga Ac O Ac Ac O Ac O O O", "tags": "01100111000100001100110111110001100100111000001010010110000111100011001111121122222111212221111211212221112211212222112211212122112221122211121211111111111111111111", "positions_angstrom": [[9.02, 7.674, 6.334], [8.614, 7.167, 12.236], [3.14, 6.975, 11.01], [6.569, 7.898, 8.944], [5.704, 0.952, 7.986], [4.756, 8.464, 12.452], [9.329, 5.716, 12.451], [2.837, 1.87, 9.657], [7.184, 9.766, 6.396], [5.627, 4.313, 5.768], [6.888, 3.154, 7.653], [1.868, 2.246, 11.942], [9.786, 10.264, 6.294], [10.114, 6.482, 6.672], [3.222, 9.884, 6.614], [6.782, 3.162, 6.025], [8.02, 8.714, 15.161], [9.489, 8.191, 13.175], [4.653, 4.762, 7.034], [9.652, 3.538, 6.309], [5.612, 6.366, 10.652], [0.721, 6.396, 10.753], [3.261, 10.345, 8.166], [5.943, 2.814, 10.005], [6.259, 5.52, 13.252], [2.148, 6.18, 10.023], [1.717, 10.159, 10.591], [9.432, 8.02, 14.866], [9.175, 4.836, 8.931], [6.327, 1.685, 5.534], [5.993, 0.391, 6.462], [7.376, 9.86, 10.772], [4.124, 9.15, 13.861], [0.166, 2.249, 6.167], [3.303, 5.57, 6.609], [3.826, 8.096, 15.07], [5.41, 5.811, 8.0], [2.508, 6.942, 7.026], [2.765, 9.947, 13.415], [5.704, 3.003, 11.594], [7.793, 8.756, 9.698], [2.224, 7.022, 8.619], [3.272, 8.268, 6.534], [9.987, 6.098, 8.264], [8.67, 9.215, 6.825], [1.891, 0.118, 5.993], [8.566, 7.627, 10.705], [4.352, 3.371, 7.87], [0.885, 4.514, 12.694], [10.084, 5.055, 5.862], [0.534, 0.724, 6.696], [9.82, 4.272, 10.323], [1.067, 7.062, 6.315], [5.265, 10.168, 14.393], [6.529, 4.256, 12.284], [8.748, 9.251, 8.446], [8.274, 3.358, 5.453], [9.363, 3.619, 7.892], [5.638, 2.512, 8.459], [4.102, 3.377, 11.677], [7.991, 2.923, 15.883], [7.152, 6.86, 12.907], [0.028, 5.137, 11.483], [4.597, 10.316, 5.894], [0.81, 0.624, 8.326], [6.348, 6.304, 9.2], [2.758, 3.027, 10.799], [4.564, 7.031, 11.699], [2.168, 0.381, 9.216], [7.698, 5.417, 9.195], [6.618, 2.186, 15.478], [2.345, 4.513, 10.125], [1.412, 0.41, 12.393], [2.17, 3.991, 18.893], [5.452, 7.794, 18.729], [1.957, 0.787, 24.114], [1.994, 9.503, 20.39], [9.005, 2.468, 19.078], [3.706, 7.186, 24.546], [3.706, 9.992, 24.487], [7.204, 9.994, 24.495], [7.208, 1.936, 24.545], [3.706, 4.743, 24.492], [0.494, 0.714, 20.477], [5.638, 0.264, 19.33], [3.679, 3.18, 20.842], [8.946, 4.79, 22.538], [9.25, 6.417, 15.192], [8.955, 7.511, 22.731], [8.955, 0.789, 24.117], [5.455, 10.038, 22.533], [8.578, 7.974, 18.433], [3.472, 5.903, 19.981], [5.157, 1.742, 20.506], [0.207, 8.547, 20.926], [1.956, 6.037, 24.119], [1.195, 0.706, 15.696], [1.566, 5.812, 15.212], [8.945, 10.038, 22.533], [7.132, 7.977, 20.82], [7.204, 4.745, 24.5], [5.455, 4.789, 22.538], [5.457, 0.788, 24.118], [7.121, 2.592, 20.878], [5.206, 6.942, 20.46], [0.945, 3.246, 15.247], [3.706, 1.934, 24.545], [0.207, 3.374, 23.019], [7.523, 3.858, 19.137], [1.632, 5.189, 20.431], [1.954, 4.785, 22.536], [8.468, 10.362, 19.678], [3.708, 8.623, 23.016], [1.957, 2.259, 22.727], [5.456, 7.51, 22.733], [1.954, 10.034, 22.532], [4.165, 4.44, 18.588], [9.193, 7.2, 20.136], [0.204, 9.993, 24.484], [0.207, 7.186, 24.545], [3.68, 8.416, 20.902], [0.479, 3.462, 20.912], [0.207, 8.622, 23.015], [5.435, 2.799, 18.748], [7.206, 3.379, 23.022], [9.087, 1.394, 20.666], [7.208, 7.187, 24.547], [3.707, 3.374, 23.018], [8.475, 5.397, 19.818], [10.434, 4.902, 14.455], [0.208, 1.934, 24.544], [8.955, 6.04, 24.122], [5.458, 2.261, 22.733], [0.479, 6.398, 19.527], [6.881, 9.266, 19.087], [5.457, 6.038, 24.123], [8.956, 2.262, 22.731], [0.205, 4.744, 24.49], [3.227, 0.713, 20.293], [1.852, 2.177, 20.011], [7.727, 3.993, 17.101], [1.956, 7.508, 22.729], [1.678, 9.172, 18.466], [7.206, 8.628, 23.019], [6.683, 9.547, 17.158], [2.219, 7.533, 16.753], [4.056, 5.594, 16.978], [9.032, 1.626, 16.18], [0.156, 8.582, 15.745], [5.864, 5.244, 19.438], [3.578, 4.552, 14.827], [6.093, 1.712, 12.4], [1.324, 1.624, 18.181], [10.348, 1.702, 14.838], [1.878, 2.19, 16.564], [7.351, 10.479, 13.051], [10.107, 0.792, 13.254], [6.826, 7.044, 16.542], [10.119, 10.33, 17.629], [3.591, 2.8, 16.528], [5.218, 0.8, 16.663], [8.87, 3.587, 14.659], [4.672, 5.955, 12.931], [6.137, 5.294, 14.829]]}, "structure_after_r2SCAN": {"cell_angstrom": [10.5, 10.5, 30.0], "elements": "O Si O O O O O O O O O O O Si Si Si O O Si Si O O O O Si Si O Si Si O Si O Si O O O O Si O Si Si O O O Si O O O O O Si O O O O O O O Si O Si O Si O O Si Si Si Si O O O Hf O O Hf Hf O O O O O O O O O O O O Hf O O O Hf O Hf O O O O O O Hf O Hf O O Hf Hf Hf O O Hf O O O Hf Hf O O O O Hf O Hf Hf O Hf O Hf O Hf O O Hf Hf O O O Hf O O O Hf O Ac O O O O Ac O O Ga Ga Ac O Ac Ac O Ac O O O", "tags": "01100111000100001100110111110001100100111000001010010110000111100011001111121122222111212221111211212221112211212222112211212122112221122211121211111111111111111111", "positions_angstrom": [[9.02, 7.674, 6.334], [8.514, 7.179, 12.194], [3.093, 6.881, 11.01], [6.569, 7.898, 8.944], [5.704, 0.952, 7.986], [4.842, 8.418, 12.258], [9.336, 5.785, 12.464], [2.811, 1.908, 9.572], [7.184, 9.766, 6.396], [5.627, 4.313, 5.768], [6.888, 3.154, 7.653], [2.04, 2.288, 11.988], [9.786, 10.264, 6.294], [10.114, 6.482, 6.672], [3.222, 9.884, 6.614], [6.782, 3.162, 6.025], [8.134, 9.048, 15.157], [9.318, 8.322, 13.031], [4.653, 4.762, 7.034], [9.652, 3.538, 6.309], [5.595, 6.292, 10.614], [0.669, 6.412, 10.743], [3.261, 10.345, 8.166], [6.008, 2.766, 9.979], [6.213, 5.41, 13.186], [2.083, 6.162, 9.996], [1.792, 10.256, 10.653], [9.404, 8.205, 14.695], [9.175, 4.836, 8.931], [6.327, 1.685, 5.534], [5.993, 0.391, 6.462], [7.382, 9.893, 10.717], [4.243, 9.052, 13.68], [0.166, 2.249, 6.167], [3.303, 5.57, 6.609], [4.295, 7.95, 14.921], [5.41, 5.811, 8.0], [2.508, 6.942, 7.026], [2.735, 9.594, 13.394], [5.634, 3.042, 11.517], [7.774, 8.767, 9.68], [2.224, 7.022, 8.619], [3.272, 8.268, 6.534], [9.987, 6.098, 8.264], [8.67, 9.215, 6.825], [1.891, 0.118, 5.993], [8.471, 7.572, 10.657], [4.352, 3.371, 7.87], [0.798, 4.453, 12.673], [10.084, 5.055, 5.862], [0.534, 0.724, 6.696], [9.765, 4.269, 10.335], [1.067, 7.062, 6.315], [5.273, 10.2, 14.151], [6.57, 4.244, 12.138], [8.748, 9.251, 8.446], [8.274, 3.358, 5.453], [9.363, 3.619, 7.892], [5.638, 2.512, 8.459], [4.095, 3.607, 11.446], [7.964, 2.806, 15.625], [7.11, 6.787, 12.947], [-0.007, 5.141, 11.463], [4.597, 10.316, 5.894], [0.81, 0.624, 8.326], [6.348, 6.304, 9.2], [2.732, 3.049, 10.707], [4.546, 6.971, 11.62], [2.168, 0.381, 9.216], [7.698, 5.417, 9.195], [6.701, 1.938, 15.142], [2.197, 4.498, 10.036], [1.499, 0.469, 12.558], [1.726, 3.595, 18.451], [4.937, 7.615, 18.331], [1.46, 0.384, 23.765], [1.497, 9.152, 20.034], [8.47, 2.104, 18.635], [3.209, 6.783, 24.197], [3.209, 9.59, 24.138], [6.708, 9.592, 24.145], [6.711, 1.534, 24.196], [3.21, 4.341, 24.143], [0.023, 0.353, 19.929], [5.168, 0.017, 19.038], [3.134, 2.837, 20.503], [8.449, 4.387, 22.189], [9.123, 6.626, 15.093], [8.458, 7.109, 22.381], [8.458, 0.387, 23.768], [4.958, 9.635, 22.184], [8.102, 7.684, 18.182], [2.985, 5.565, 19.535], [4.703, 1.523, 20.138], [-0.282, 8.203, 20.603], [1.46, 5.635, 23.77], [1.47, 1.238, 14.594], [1.43, 6.043, 14.777], [8.448, 9.636, 22.183], [6.61, 7.638, 20.5], [6.707, 4.343, 24.151], [4.958, 4.387, 22.188], [4.96, 0.386, 23.769], [6.669, 2.35, 20.54], [4.696, 6.643, 19.998], [0.699, 3.541, 15.332], [3.209, 1.531, 24.195], [-0.29, 2.972, 22.669], [7.057, 3.637, 18.76], [1.221, 4.741, 20.073], [1.457, 4.383, 22.187], [7.986, 10.094, 19.46], [3.211, 8.221, 22.666], [1.46, 1.856, 22.378], [4.96, 7.108, 22.384], [1.457, 9.632, 22.182], [3.708, 4.193, 18.039], [8.712, 6.87, 19.865], [-0.293, 9.591, 24.135], [-0.29, 6.783, 24.195], [3.172, 8.045, 20.552], [-0.002, 2.981, 20.527], [-0.29, 8.22, 22.665], [5.043, 2.564, 18.405], [6.709, 2.977, 22.672], [8.664, 1.183, 20.291], [6.711, 6.785, 24.198], [3.21, 2.972, 22.669], [7.952, 5.077, 19.64], [10.247, 5.104, 14.363], [-0.289, 1.532, 24.194], [8.458, 5.637, 23.772], [4.962, 1.859, 22.383], [-0.048, 5.934, 19.397], [6.409, 9.016, 18.861], [4.96, 5.636, 23.773], [8.46, 1.86, 22.381], [-0.292, 4.341, 24.14], [2.759, 0.372, 19.927], [1.412, 1.77, 19.501], [7.582, 3.84, 16.818], [1.459, 7.106, 22.38], [1.142, 8.8, 18.168], [6.709, 8.226, 22.669], [6.462, 9.471, 16.958], [2.298, 7.626, 16.352], [3.616, 5.453, 16.56], [9.138, 1.614, 15.869], [0.228, 8.762, 15.398], [5.4, 5.017, 18.922], [3.179, 4.415, 14.33], [5.76, 1.761, 12.396], [1.125, 1.145, 17.588], [10.215, 2.038, 14.371], [1.649, 2.194, 16.218], [7.395, 10.716, 12.954], [10.016, 0.919, 12.906], [6.509, 7.13, 16.076], [9.526, 10.068, 17.335], [3.379, 2.785, 16.28], [5.084, 0.798, 16.363], [8.801, 3.529, 14.367], [4.65, 5.912, 12.864], [6.054, 5.051, 14.716]]}, "run_times": ["melt and quench of 2 cells with the learned potential PET-MAD, 64 runs (164 atoms): 3,773 to 7,438 s each on 4 vCPUs (AMD EPYC).", "r²SCAN relaxation, 128 runs (164 atoms): 340 to 8,489 s each on 16 vCPUs (AMD EPYC, Intel Xeon).", "HSE06 single point, 4 runs (164 atoms): 819 to 1,460 s each on 16 vCPUs (AMD EPYC)."]}